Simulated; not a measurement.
{"formula": "Tl2NpBr6", "space_group": "P-31m", "property": "orbital make-up of the electronic states", "method": {"name": "r²SCAN+rVV10, with Löwdin's projections of the states", "program": "our DFT code", "known_error": "In our tests on 61 crystals, our DFT code and VASP agreed within 0.05 eV on a centre and 1 point on a share nine times in ten, but another choice of orbitals often changes a share by 10 to 60% of itself, and typically moves a centre by 0.1 eV, or by 0.3 for an early metal's d and 0.7 for a metal's p."}, "notes": ["Our DFT code projects the states on free atoms' orbitals, made orthogonal by Löwdin's method, and our own script averages over energy, so counts and shares are approximate.", "A shell's centre is the mean energy of the middle 80% of its filled states, over all its element's atoms, and its marks are the means around their 10% and 90% points. Its count includes its share of the bonds, so a formally empty shell has one too.", "Energies are from the valence-band top, and states are counted down to −12 eV, or −17 for Tl 6s, Tl 6p, Np 6d and Br 4p. A shell may have gaps between its marks, so its centre is a mean and needn't be a level. Weight in a distant band can pull a mark far out, and the centre too.", "In reality the 5f states of Np are much changed by spin–orbit coupling and by correlation, which are left out, so their figures are only a rough guide.", "The shares of the highest filled and the lowest empty state are means over any states that are degenerate with them. Those within 0.3 eV can differ, since a flatter band nearby can outweigh that state.", "The rest of the states lies in shells that aren't named, such as most elements' outer s, or in no orbital, as between the atoms. Most metals' empty p shells aren't projected on, so their neighbours' counts and shares take in part of that weight.", "The d shell of Np is wide enough to take in part of the neighbours' states, so its weight in the filled states can be too high.", "These states are calculated without spin–orbit coupling, which would split Br 4p and Tl 6p.", "The remaining notes are on the crystal's structure and ground state.", "A partly filled 5f shell has several states in r²SCAN, and a calculation can end in one that is up to 0.1 eV per atom above the lowest, with another gap and another ranking of the magnetic orders.", "The ground state's moments on neptunium are the spins alone, without the orbital moments that spin–orbit coupling brings. The real moments on neptunium, and their order, may be quite different, or they may vanish.", "r²SCAN puts the filled 5f levels of neptunium too high and the empty ones too low, so the real gap may be much wider than r²SCAN's, as it was by 1.5 to 2 eV in our tests of three dioxides. The ground state leaves out spin–orbit coupling, which may narrow its gap.", "r²SCAN+rVV10 can choose the wrong magnetic order, or give one to a crystal that really has none."], "caution": "The crystal's structure or ground state is in some doubt; see the notes after the results.", "values": {"filled_shells": {"Tl 6s": {"electrons_per_atom": 2.0, "centre_eV": -3.75, "lower_mark_eV": -4.9, "upper_mark_eV": -0.8}, "Tl 6p": {"electrons_per_atom": 0.8, "centre_eV": null, "lower_mark_eV": null, "upper_mark_eV": -1.7}, "Np 6d": {"electrons_per_atom": 2.2, "centre_eV": null, "lower_mark_eV": null, "upper_mark_eV": -1.6}, "Np 5f": {"electrons_per_atom": 3.9, "centre_eV": -1.11, "lower_mark_eV": -2.2, "upper_mark_eV": -0.5}, "Br 4p": {"electrons_per_atom": 5.2, "centre_eV": -2.18, "lower_mark_eV": -3.4, "upper_mark_eV": -1.2}}, "shares_within_0.3_eV_of_the_valence_band_top_percent": {"Br 4p": 51, "Np 5f": 33, "Tl 6s": 14, "Np 6d": 1, "the rest": 1}, "shares_within_0.3_eV_of_the_conduction_band_bottom_percent": {"Np 5f": 86, "Br 4p": 12, "the rest": 1}, "shares_of_the_highest_filled_state_percent": {"Br 4p": 59, "Np 5f": 24, "Tl 6s": 17}, "shares_of_the_lowest_empty_state_percent": {"Np 5f": 86, "Br 4p": 12, "Tl 6p": 1, "the rest": 2}, "other_spins_edge_below_the_valence_band_top_eV": 0.45, "other_spins_edge_above_the_conduction_band_bottom_eV": 0.58, "top_and_bottom_have_opposite_spins": false}, "structure": {"cell": {"a": 7.977, "c": 6.314}, "sites": [["Tl", "2c", "1/3", "2/3", 0], ["Np", "1a", 0, 0, 0], ["Br", "6k", 0.2849, 0, 0.2511]], "relaxed_in": "r²SCAN+rVV10", "starting_structure": "a calculated one, made by putting other elements into a structure from the Materials Project or the Crystallography Open Database and relaxing it with the learned potential PET-OMat"}, "ground_state": {"method": "r²SCAN+rVV10", "program": "our DFT code", "energy_above_hull_meV_per_atom": 53, "magnetic_order": "ferromagnetic", "kind_of_order_is_decided_in_this_method": false}, "notes_on_the_results": {"notes": ["Part of Tl 6p lies far down, among the s bands, which pull its lower mark down to −14.3 eV, and can pull its centre too, which comes out at −4.27 eV, so neither is given as a value.", "Part of Np 6d lies far down, among the s bands, which pull its lower mark down to −14.5 eV, and can pull its centre too, which comes out at −4.51 eV, so neither is given as a value.", "The remaining notes are on the crystal's structure and ground state.", "The crystal lies 53 meV per atom above another structure of this formula, one from Alexandria in space group P2_1/c.", "The magnetic order is undecided, since the states that were compared may fill their orbitals differently."]}, "run_times": {"this_property": ["Our DFT code, r²SCAN+rVV10 single point with density of states (9 atoms, 4×4×4 k-mesh, 576-point k-mesh for the density of states, spin-polarised): 58 s on 16 vCPUs (Intel Xeon)."]}}